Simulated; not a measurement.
{"formula": "Ba2MnB6O12", "space_group": "R-3", "property": "band gap", "method": {"name": "HSE06, without phonons or spin–orbit coupling", "program": "dft", "known_error": "We have no test on such salts of divalent manganese, and in our tests on ten ionic halides without moments, to which it gave 4 to 6 eV, HSE06 was 1.1 to 2.6 eV narrower than the measured band gap."}, "notes": ["The least direct gap is taken within one spin.", "Excitations within a partly filled d shell can absorb light far below this gap.", "Coordinates of k are in the reciprocal axes of the conventional cell.", "The remaining notes are on the crystal's structure and ground state.", "r²SCAN+U can choose the wrong magnetic order, or give one to a crystal that really has none."], "caution": "The crystal's structure or ground state is in some doubt; see the notes after the results.", "values": {"band_gap_eV": 5.12, "gap_type": "indirect", "valence_top_at": "zone-boundary point k = (0, 0.5, 1)", "conduction_bottom_at": "Γ", "least_direct_gap_eV": 5.38, "least_direct_gap_at": "Γ", "sizes_of_the_largest_moments_within_atomic_spheres_μB": {"Mn": 4.33}}, "structure": {"cell": {"a": 7.118, "c": 16.914}, "sites": [["Ba", "6c", 0, 0, 0.2106], ["Mn", "3a", 0, 0, 0], ["B", "18f", 0.0523, 0.2217, 0.5873], ["O", "18f", 0.0023, 0.7598, 0.0828], ["O", "18f", 0.0497, 0.2133, 0.4114]], "relaxed_in": "r²SCAN+U (U = 1.7 eV on Mn)", "starting_structure": "a measured one from the Crystallography Open Database"}, "ground_state": {"method": "r²SCAN+U", "program": "dft", "energy_above_hull_meV_per_atom": 0, "band_gap_eV": 4.15, "magnetic_order": "ferromagnetic", "kind_of_order_is_decided_in_this_method": false}, "notes_on_the_results": {"notes": ["Both edges belong to the majority spin.", "The remaining notes are on the crystal's structure and ground state.", "The magnetic order is undecided, since the lowest states are too close to rank with confidence.", "The gap depends on the order: in r²SCAN+U and on the same k-points, another state, with opposed spins and no net moment, has a gap that is 0.11 eV wider."]}, "run_times": {"this_property": ["HSE06 single point with band energies (21 atoms, 3×3×3 k-mesh, bands at 1 k-point, spin-polarised): 99 s on 16 vCPUs (Intel Xeon)."]}}